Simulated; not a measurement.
{"formula": "Rb3ScCl6", "space_group": "Fm-3m", "property": "dielectric response", "method": {"name": "r²SCAN perturbation theory for the field, and r²SCAN+rVV10 finite displacements for the vibrations, at 0 K", "program": "dft"}, "notes": ["The indices and the reflectance, at normal incidence, hold well below the gap and above the vibrations, and the polarisability is by Clausius and Mossotti's relation.", "Tensors have x along a and y in the plane of a and b, and a Born tensor is that of the atom at its site's listed position, with a row for each direction of the field. An element's sites are numbered in the structure's order.", "The listed frequencies are harmonic, at Γ and transverse, with each degenerate set given once, and a negative one is imaginary. Stability away from Γ wasn't calculated.", "The remaining notes are on the crystal's structure and ground state.", "A real form can lie above another if it is made at high pressure or temperature. DFT can also misrank two forms, as r²SCAN puts rutile above anatase, and hcp Co above bcc.", "The gap of a halide in r²SCAN+rVV10 is typically 25 to 35% too narrow, by our tests."], "caution": "The crystal's structure or ground state is in some doubt; see the notes after the results.", "values": {"static_permittivity": null, "electronic_permittivity": 2.5, "ionic_permittivity": null, "refractive_index": 1.58, "principal_refractive_indices": [1.582, 1.582, 1.582], "birefringence": 0.0, "reflectance_below_the_gap": 0.051, "electronic_polarisability_Å3_per_formula_unit": 26.3, "static_permittivity_tensor": null, "electronic_permittivity_tensor": [[2.5, 0, 0], [0, 2.5, 0], [0, 0, 2.5]], "born_charges_e": [{"site": "Rb1", "mean": 1.28}, {"site": "Rb2", "mean": 1.26}, {"site": "Sc", "mean": 3.38}, {"site": "Cl", "mean": -1.19, "tensor": [[-1.99, 0, 0], [0, -0.8, 0], [0, 0, -0.8]]}], "infrared_active_frequencies_cm-1": [-19, 94, 187, 319], "permittivity_that_each_adds": null, "other_optical_frequencies_cm-1": [-61, 10, 58, 128, 248, 310], "highest_polar_longitudinal_frequency_cm-1": 363}, "structure": {"cell": {"a": 10.97}, "sites": [["Rb", "4a", 0, 0, 0], ["Rb", "8c", 0.25, 0.25, 0.25], ["Sc", "4b", 0.5, 0.5, 0.5], ["Cl", "24e", 0.2748, 0, 0]], "relaxed_in": "r²SCAN+rVV10", "starting_structure": "a measured one from the Crystallography Open Database"}, "ground_state": {"method": "r²SCAN+rVV10", "program": "dft", "energy_above_hull_meV_per_atom": 77, "magnetic_order": "none"}, "notes_on_the_results": {"notes": ["The static permittivity is too unsure to count as a result. A vibration at Γ is imaginary, at 61i cm⁻¹, so in r²SCAN+rVV10 the crystal would distort, unless zero-point motion or heat holds it. The ions' response holds only at a minimum. Moving the atoms along the vibration at 61i cm⁻¹ would lower the space group to I4/m, R-3 or C2/m, or further, depending on how its components are combined. From the electrons and the real vibrations alone, the static permittivity would be 4.03. That leaves out a polar vibration that came out imaginary or at zero, so a real crystal's value may be far higher for a field along that vibration's dipole.", "The lowest optical vibration's kinetic energy is 100% Cl, and the highest one's 53% Sc and 47% Cl.", "The structure's symmetry forbids piezoelectricity.", "The remaining notes are on the crystal's structure and ground state.", "Its volume ends 8% larger than in the measured structure from which it began, which is beyond the usual error.", "The crystal lies 77 meV per atom above another structure of this formula, one built by analogy with a form of K₃ScCl₆, in space group P2_1/c."], "on_the_method": {"known_error": "In our tests against measurements, in r²SCAN, electronic permittivities under 5, in transition metals' compounds, were typically 10% off (4 crystals)."}}, "run_times": {"this_property": ["r²SCAN+rVV10 finite-difference Γ-point phonons with their ground state (10 atoms, 3×3×3 k-mesh): 16 s on 16 vCPUs (Intel Xeon).", "r²SCAN DFPT permittivity and Born charges with their ground state (10 atoms, 3×3×3 k-mesh, further k-points of its own for the field's response): 21 s on 4 vCPUs (AMD EPYC).", "Together these used 5.7 vCPU-minutes."]}}